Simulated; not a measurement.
{"series": "Ions by the loss of Cl from SiCl₄₋ₙ(OH)ₙ, in the gas", "what_changes": "the number of Cl ligands that OH replaces, n", "about": "These values are gathered from the members' own records, and the series may have further members that aren't given here. A pair of members is compared in the methods that have both. The methods disagree on it if two put it in opposite orders, each by more than any stated margin, and it's otherwise too close to tell if one is within that margin. Signs are counted likewise. A percentage is null where the mean size is within the margin. Agreement between methods doesn't show that they're right.", "quantities": [{"quantity": "the threshold at 0 K of dissociative attachment, with the electron on what is lost, in eV", "methods_and_checks": ["A threshold is the least energy that an electron has to bring for the parts at rest, with no barrier or resonance calculated, and a negative one means that the step gives out energy. Single points in PySCF, in a triple-zeta basis with diffuse functions (quadruple zeta for CCSD(T)), on ωB97X-D3(BJ) structures, with a shared spin–orbit shift and, unless the value is vertical, zero-point energy. A member may never have been made. Each ion has the lowest form that any start reached. Other isomers weren't searched for, and may lie lower. Thresholds of attachment aren't checked against measurements."], "members": [{"member": "e⁻ + SiCl4 → SiCl3 + Cl⁻", "ωB97M-V": 1.15, "PBE0-D3(BJ)": 1.03, "r²SCAN-D4": 0.96, "B2GP-PLYP-D3(BJ)": 1.08, "CCSD(T)": 1.16}, {"member": "e⁻ + SiCl3(OH) → SiCl2(OH) + Cl⁻", "ωB97M-V": 1.28, "PBE0-D3(BJ)": 1.16, "r²SCAN-D4": 1.09, "B2GP-PLYP-D3(BJ)": 1.21, "CCSD(T)": 1.29}, {"member": "e⁻ + SiCl2(OH)2 → SiCl(OH)2 + Cl⁻", "ωB97M-V": 1.41, "PBE0-D3(BJ)": 1.29, "r²SCAN-D4": 1.22, "B2GP-PLYP-D3(BJ)": 1.34, "CCSD(T)": 1.41}, {"member": "e⁻ + SiCl(OH)3 → Si(OH)3 + Cl⁻", "ωB97M-V": 1.57, "PBE0-D3(BJ)": 1.44, "r²SCAN-D4": 1.38, "B2GP-PLYP-D3(BJ)": 1.49, "CCSD(T)": 1.57}], "agreement": {"margin": 0.05, "all methods": {"on_each_member's_sign": {"agree": 4, "disagree": 0}, "on_each_pair's_order": {"agree": 6, "disagree": 0}}, "PBE0-D3(BJ) against ωB97M-V": {"on_each_member's_sign": {"agree": 4, "disagree": 0}, "on_each_pair's_order": {"agree": 6, "disagree": 0}, "mean_difference": -0.122, "mean_absolute_difference_as_percent_of_the_mean_size": 9.1, "mean_absolute_difference_in_changes_between_members_as_percent_of_their_mean_size": 2.2}, "r²SCAN-D4 against ωB97M-V": {"on_each_member's_sign": {"agree": 4, "disagree": 0}, "on_each_pair's_order": {"agree": 6, "disagree": 0}, "mean_difference": -0.19, "mean_absolute_difference_as_percent_of_the_mean_size": 14.0, "mean_absolute_difference_in_changes_between_members_as_percent_of_their_mean_size": 0.0}, "B2GP-PLYP-D3(BJ) against ωB97M-V": {"on_each_member's_sign": {"agree": 4, "disagree": 0}, "on_each_pair's_order": {"agree": 6, "disagree": 0}, "mean_difference": -0.0725, "mean_absolute_difference_as_percent_of_the_mean_size": 5.4, "mean_absolute_difference_in_changes_between_members_as_percent_of_their_mean_size": 2.2}, "CCSD(T) against ωB97M-V": {"on_each_member's_sign": {"agree": 4, "disagree": 0}, "on_each_pair's_order": {"agree": 6, "disagree": 0}, "mean_difference": 0.005, "mean_absolute_difference_as_percent_of_the_mean_size": 0.4, "mean_absolute_difference_in_changes_between_members_as_percent_of_their_mean_size": 2.9}}}, {"quantity": "the threshold at 0 K of dissociative ionisation, in eV", "methods_and_checks": ["A threshold is the least energy that an electron has to bring for the parts at rest, with no barrier or resonance calculated, and a negative one means that the step gives out energy. Single points in PySCF, in a triple-zeta basis with diffuse functions (quadruple zeta for CCSD(T)), on ωB97X-D3(BJ) structures, with a shared spin–orbit shift and, unless the value is vertical, zero-point energy. A member may never have been made. Each ion has the lowest form that any start reached. Other isomers weren't searched for, and may lie lower. The check that follows covers only the members that are marked as within it. On 16 measured thresholds of dissociative ionisation (of halomethanes, three hydrides and three carbonyls), ωB97M-V is off by a mean of 0.25 eV (2.1%), which passes the limit of 3% that was set beforehand, as do its trends."], "members": [{"member": "e⁻ + SiCl4 → SiCl3⁺ + Cl + 2 e⁻", "ωB97M-V": 12.49, "PBE0-D3(BJ)": 12.5, "r²SCAN-D4": 12.51, "B2GP-PLYP-D3(BJ)": 12.43, "CCSD(T)": 12.52}, {"member": "e⁻ + SiCl3(OH) → SiCl2(OH)⁺ + Cl + 2 e⁻", "ωB97M-V": 12.26, "PBE0-D3(BJ)": 12.28, "r²SCAN-D4": 12.29, "B2GP-PLYP-D3(BJ)": 12.19, "CCSD(T)": 12.29}, {"member": "e⁻ + SiCl2(OH)2 → SiCl(OH)2⁺ + Cl + 2 e⁻", "ωB97M-V": 12.02, "PBE0-D3(BJ)": 12.05, "r²SCAN-D4": 12.08, "B2GP-PLYP-D3(BJ)": 11.95, "CCSD(T)": 12.06}, {"member": "e⁻ + SiCl(OH)3 → Si(OH)3⁺ + Cl + 2 e⁻", "ωB97M-V": 11.75, "PBE0-D3(BJ)": 11.78, "r²SCAN-D4": 11.81, "B2GP-PLYP-D3(BJ)": 11.68, "CCSD(T)": 11.79}], "agreement": {"margin": 0.05, "all methods": {"on_each_member's_sign": {"agree": 4, "disagree": 0}, "on_each_pair's_order": {"agree": 6, "disagree": 0}}, "PBE0-D3(BJ) against ωB97M-V": {"on_each_member's_sign": {"agree": 4, "disagree": 0}, "on_each_pair's_order": {"agree": 6, "disagree": 0}, "mean_difference": 0.0225, "mean_absolute_difference_as_percent_of_the_mean_size": 0.2, "mean_absolute_difference_in_changes_between_members_as_percent_of_their_mean_size": 2.8}, "r²SCAN-D4 against ωB97M-V": {"on_each_member's_sign": {"agree": 4, "disagree": 0}, "on_each_pair's_order": {"agree": 6, "disagree": 0}, "mean_difference": 0.0425, "mean_absolute_difference_as_percent_of_the_mean_size": 0.4, "mean_absolute_difference_in_changes_between_members_as_percent_of_their_mean_size": 6.1}, "B2GP-PLYP-D3(BJ) against ωB97M-V": {"on_each_member's_sign": {"agree": 4, "disagree": 0}, "on_each_pair's_order": {"agree": 6, "disagree": 0}, "mean_difference": -0.0675, "mean_absolute_difference_as_percent_of_the_mean_size": 0.6, "mean_absolute_difference_in_changes_between_members_as_percent_of_their_mean_size": 1.2}, "CCSD(T) against ωB97M-V": {"on_each_member's_sign": {"agree": 4, "disagree": 0}, "on_each_pair's_order": {"agree": 6, "disagree": 0}, "mean_difference": 0.035, "mean_absolute_difference_as_percent_of_the_mean_size": 0.3, "mean_absolute_difference_in_changes_between_members_as_percent_of_their_mean_size": 1.6}}}, {"quantity": "the threshold at 0 K of dissociative attachment, with the electron on what remains, in eV", "methods_and_checks": ["A threshold is the least energy that an electron has to bring for the parts at rest, with no barrier or resonance calculated, and a negative one means that the step gives out energy. Single points in PySCF, in a triple-zeta basis with diffuse functions (quadruple zeta for CCSD(T)), on ωB97X-D3(BJ) structures, with a shared spin–orbit shift and, unless the value is vertical, zero-point energy. A member may never have been made. Each ion has the lowest form that any start reached. Other isomers weren't searched for, and may lie lower. Thresholds of attachment aren't checked against measurements."], "members": [{"member": "e⁻ + SiCl4 → SiCl3⁻ + Cl", "ωB97M-V": 1.71, "PBE0-D3(BJ)": 1.76, "r²SCAN-D4": 1.84, "B2GP-PLYP-D3(BJ)": 1.75, "CCSD(T)": 1.77}, {"member": "e⁻ + SiCl3(OH) → SiCl2(OH)⁻ + Cl", "ωB97M-V": 2.18, "PBE0-D3(BJ)": 2.24, "r²SCAN-D4": 2.34, "B2GP-PLYP-D3(BJ)": 2.23, "CCSD(T)": 2.24}, {"member": "e⁻ + SiCl2(OH)2 → SiCl(OH)2⁻ + Cl", "ωB97M-V": 2.84, "PBE0-D3(BJ)": 2.92, "r²SCAN-D4": 3.02, "B2GP-PLYP-D3(BJ)": 2.89, "CCSD(T)": 2.89}, {"member": "e⁻ + SiCl(OH)3 → Si(OH)3⁻ + Cl", "ωB97M-V": 3.72, "PBE0-D3(BJ)": 3.77, "r²SCAN-D4": 3.86, "B2GP-PLYP-D3(BJ)": 3.76, "CCSD(T)": 3.73}], "agreement": {"margin": 0.05, "all methods": {"on_each_member's_sign": {"agree": 4, "disagree": 0}, "on_each_pair's_order": {"agree": 6, "disagree": 0}}, "PBE0-D3(BJ) against ωB97M-V": {"on_each_member's_sign": {"agree": 4, "disagree": 0}, "on_each_pair's_order": {"agree": 6, "disagree": 0}, "mean_difference": 0.06, "mean_absolute_difference_as_percent_of_the_mean_size": 2.3, "mean_absolute_difference_in_changes_between_members_as_percent_of_their_mean_size": 1.5}, "r²SCAN-D4 against ωB97M-V": {"on_each_member's_sign": {"agree": 4, "disagree": 0}, "on_each_pair's_order": {"agree": 6, "disagree": 0}, "mean_difference": 0.152, "mean_absolute_difference_as_percent_of_the_mean_size": 5.8, "mean_absolute_difference_in_changes_between_members_as_percent_of_their_mean_size": 2.5}, "B2GP-PLYP-D3(BJ) against ωB97M-V": {"on_each_member's_sign": {"agree": 4, "disagree": 0}, "on_each_pair's_order": {"agree": 6, "disagree": 0}, "mean_difference": 0.045, "mean_absolute_difference_as_percent_of_the_mean_size": 1.7, "mean_absolute_difference_in_changes_between_members_as_percent_of_their_mean_size": 0.6}, "CCSD(T) against ωB97M-V": {"on_each_member's_sign": {"agree": 4, "disagree": 0}, "on_each_pair's_order": {"agree": 6, "disagree": 0}, "mean_difference": 0.045, "mean_absolute_difference_as_percent_of_the_mean_size": 1.7, "mean_absolute_difference_in_changes_between_members_as_percent_of_their_mean_size": 2.4}}}]}